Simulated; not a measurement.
{"formula": "Ag6TeF12", "space_group": "R-3", "property": "plasma frequency and Fermi velocity", "method": {"name": "r²SCAN", "program": "The DFT code and BoltzTraP2 26.3.1", "known_error": "In our tests on 28 metals, its plasma frequencies missed the measured ones by 13% in the median and were mostly too high, most of all in the magnets Fe and FeSn, at 1.7 and 2.6 times the measured."}, "notes": ["BoltzTraP2 interpolated the bands from 376 irreducible k-points. The sums over the Fermi surface are at 300 K, without spin–orbit coupling. The plasma frequency is Drude's, unscreened. All electrons are taken to have one mean free path λ, which isn't calculated. Correlations that make electrons heavier are left out.", "These are the figures of the magnetic order that is given, and can change much with that order.", "The remaining notes are on the crystal's structure and ground state.", "Without a U, r²SCAN can turn an insulating oxide or halide with moments into a metal.", "r²SCAN can give a metal moments that are too large, or that the real one lacks, and can choose the wrong order."], "structure": {"cell": {"a": 10.251, "c": 9.715}, "sites": [["Ag", "18f", 0.036, 0.246, 0.643], ["Te", "3a", 0, 0, 0], ["F", "18f", 0.0154, 0.231, 0.399], ["F", "18f", 0.0511, 0.185, 0.8796]], "relaxed_in": "r²SCAN", "starting_structure": "a calculated one from the Alexandria database"}, "values": {"plasma_frequency_eV": 0.73, "rms_fermi_velocity_1e5_m_per_s": 0.92, "resistivity_times_mean_free_path_1e-16_ohm_m2": 93.7, "spin_polarisation_of_current_percent": -100}, "ground_state": {"method": "r²SCAN", "program": "dft", "energy_above_hull_meV_per_atom": 73, "magnetic_order": "ferromagnetic"}, "notes_on_the_results": {"notes": ["The resistivity times λ is 93.4 × 10⁻¹⁶ Ω m² in the ab plane and 94.2 along c, with a harmonic mean of 93.7.", "The mean plasma frequency is 0.02 eV for the majority spin and 0.73 eV for the minority spin, which add in squares. In these sums the two spins have 0.00 and 0.37 states per eV and atom. With one relaxation time, the current's spin polarisation is 100%, in favour of the minority spin.", "The remaining notes are on the crystal's structure and ground state.", "The ground state's Fermi level lies about 0.3 eV below a gap of about 2.2 eV, with 2 holes between them for every 19 atoms."]}, "run_times": {"this_property": ["r²SCAN single point with band energies, 5 runs (19 atoms, 324 k-points, spin-polarised): from 32 s (bands at 50 k-points) to 89 s (bands at 320 k-points) on 16 vCPUs (AMD EPYC), summing to 5.5 min.", "BoltzTraP2, band interpolation and Boltzmann transport, 3 runs (19 atoms, 9 bands): from 3 s (50 irreducible k-points) to 3 s (376 irreducible k-points) on 4 vCPUs (AMD EPYC), summing to 9 s.", "Together these used 89 vCPU-minutes."]}}